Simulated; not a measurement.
{"formula": "Li2ZnSnS4", "space_group": "Pc", "property": "infrared spectrum", "method": {"name": "r²SCAN, from the harmonic vibrations at Γ and the Born charges", "program": "dft", "known_error": "In our tests of r²SCAN on 200 measured infrared and Raman lines of 41 crystals, half of the frequencies were within 1.6% and nine in ten within 7%, soft ones worst, but no intensity was compared with a measurement."}, "notes": ["By symmetry, the optical modes are 22A′ + 23A″, seen in both Raman and infrared spectra.", "Only a few kinds of bond are examined in naming a mode's motion, so it may also stretch others.", "The lines are at their harmonic, transverse frequencies. Stability away from Γ wasn't calculated. Intensities are areas, averaged over directions and for a mole of the formula as it's written. A relative one has the largest as 100. Brackets give the direction of the field that is absorbed. Only the main shares of the kinetic energy are given.", "The values leave out spin–orbit coupling.", "The remaining notes are on the crystal's structure and ground state.", "The gap in r²SCAN is typically 20 to 30% too narrow, by our tests."], "values": {"infrared_active_lines": 45, "strongest_line_cm-1": 345, "its_intensity_km_per_mol": 328, "total_intensity_km_per_mol": 2547, "highest_polar_longitudinal_frequency_cm-1": 421, "lines": [{"frequency_cm-1": 65, "symmetry": "A″ (∥ b)", "relative_intensity": 0, "raman_active": true, "kinetic_energy": "Sn 57%, S 34%"}, {"frequency_cm-1": 67, "symmetry": "A′ (⊥ b)", "relative_intensity": 0, "raman_active": true, "kinetic_energy": "Sn 45%, S 28%, Zn 26%"}, {"frequency_cm-1": 72, "symmetry": "A″ (∥ b)", "relative_intensity": 0, "raman_active": true, "kinetic_energy": "Zn 41%, S 37%, Sn 18%"}, {"frequency_cm-1": 82, "symmetry": "A″ (∥ b)", "relative_intensity": 0, "raman_active": true, "kinetic_energy": "Sn 40%, Zn 34%, S 25%"}, {"frequency_cm-1": 101, "symmetry": "A′ (⊥ b)", "relative_intensity": 0, "raman_active": true, "kinetic_energy": "Zn 41%, S 30%, Sn 25%"}, {"frequency_cm-1": 105, "symmetry": "A″ (∥ b)", "relative_intensity": 0, "raman_active": true, "kinetic_energy": "Zn 43%, S 34%, Sn 18%"}, {"frequency_cm-1": 106, "symmetry": "A′ (⊥ b)", "relative_intensity": 0, "raman_active": true, "kinetic_energy": "Zn 37%, S 33%, Sn 25%"}, {"frequency_cm-1": 118, "symmetry": "A′ (⊥ b)", "relative_intensity": 0, "raman_active": true, "kinetic_energy": "S 73%"}, {"frequency_cm-1": 120, "symmetry": "A′ (⊥ b)", "relative_intensity": 2, "raman_active": true, "kinetic_energy": "Zn 52%, Sn 24%, S 21%"}, {"frequency_cm-1": 126, "symmetry": "A″ (∥ b)", "relative_intensity": 8, "raman_active": true, "kinetic_energy": "S 61%, Zn 29%"}, {"frequency_cm-1": 131, "symmetry": "A″ (∥ b)", "relative_intensity": 0, "raman_active": true, "kinetic_energy": "S 42%, Zn 34%, Sn 16%"}, {"frequency_cm-1": 141, "symmetry": "A′ (⊥ b)", "relative_intensity": 11, "raman_active": true, "kinetic_energy": "S 59%, Sn 21%"}, {"frequency_cm-1": 142, "symmetry": "A″ (∥ b)", "relative_intensity": 5, "raman_active": true, "kinetic_energy": "S 57%, Sn 30%"}, {"frequency_cm-1": 152, "symmetry": "A′ (⊥ b)", "relative_intensity": 2, "raman_active": true, "kinetic_energy": "S 70%"}, {"frequency_cm-1": 162, "symmetry": "A″ (∥ b)", "relative_intensity": 0, "raman_active": true, "kinetic_energy": "S 81%"}, {"frequency_cm-1": 175, "symmetry": "A″ (∥ b)", "relative_intensity": 2, "raman_active": true, "kinetic_energy": "S 75%"}, {"frequency_cm-1": 193, "symmetry": "A′ (⊥ b)", "relative_intensity": 0, "raman_active": true, "kinetic_energy": "S 96%"}, {"frequency_cm-1": 244, "symmetry": "A″ (∥ b)", "relative_intensity": 0, "raman_active": true, "kinetic_energy": "S 75%", "motion": "stretches Zn–S"}, {"frequency_cm-1": 255, "symmetry": "A′ (⊥ b)", "relative_intensity": 9, "raman_active": true, "kinetic_energy": "S 87%", "motion": "stretches Zn–S"}, {"frequency_cm-1": 256, "symmetry": "A″ (∥ b)", "relative_intensity": 6, "raman_active": true, "kinetic_energy": "S 68%, Zn 18%", "motion": "stretches Zn–S"}, {"frequency_cm-1": 259, "symmetry": "A′ (⊥ b)", "relative_intensity": 25, "raman_active": true, "kinetic_energy": "S 63%, Zn 24%", "motion": "stretches Zn–S"}, {"frequency_cm-1": 264, "symmetry": "A′ (⊥ b)", "relative_intensity": 17, "raman_active": true, "kinetic_energy": "S 58%, Zn 24%", "motion": "stretches Zn–S"}, {"frequency_cm-1": 275, "symmetry": "A′ (⊥ b)", "relative_intensity": 29, "raman_active": true, "kinetic_energy": "S 66%, Zn 20%", "motion": "stretches Zn–S"}, {"frequency_cm-1": 277, "symmetry": "A″ (∥ b)", "relative_intensity": 14, "raman_active": true, "kinetic_energy": "S 71%, Zn 25%", "motion": "stretches Zn–S"}, {"frequency_cm-1": 290, "symmetry": "A″ (∥ b)", "relative_intensity": 20, "raman_active": true, "kinetic_energy": "S 74%, Zn 19%", "motion": "stretches Zn–S"}, {"frequency_cm-1": 330, "symmetry": "A″ (∥ b)", "relative_intensity": 20, "raman_active": true, "kinetic_energy": "S 70%, Li 27%"}, {"frequency_cm-1": 332, "symmetry": "A′ (⊥ b)", "relative_intensity": 14, "raman_active": true, "kinetic_energy": "Li 64%, S 28%"}, {"frequency_cm-1": 337, "symmetry": "A″ (∥ b)", "relative_intensity": 4, "raman_active": true, "kinetic_energy": "Li 76%, S 21%"}, {"frequency_cm-1": 339, "symmetry": "A′ (⊥ b)", "relative_intensity": 39, "raman_active": true, "kinetic_energy": "S 58%, Li 34%", "motion": "stretches Sn–S"}, {"frequency_cm-1": 341, "symmetry": "A′ (⊥ b)", "relative_intensity": 52, "raman_active": true, "kinetic_energy": "S 56%, Li 39%"}, {"frequency_cm-1": 343, "symmetry": "A′ (⊥ b)", "relative_intensity": 78, "raman_active": true, "kinetic_energy": "Li 55%, S 41%"}, {"frequency_cm-1": 343, "symmetry": "A″ (∥ b)", "relative_intensity": 25, "raman_active": true, "kinetic_energy": "Li 58%, S 35%"}, {"frequency_cm-1": 345, "symmetry": "A′ (⊥ b)", "relative_intensity": 100, "raman_active": true, "kinetic_energy": "S 61%, Li 30%", "motion": "stretches Sn–S"}, {"frequency_cm-1": 349, "symmetry": "A″ (∥ b)", "relative_intensity": 0, "raman_active": true, "kinetic_energy": "S 60%, Li 28%", "motion": "stretches Sn–S"}, {"frequency_cm-1": 351, "symmetry": "A″ (∥ b)", "relative_intensity": 23, "raman_active": true, "kinetic_energy": "S 74%, Sn 17%", "motion": "stretches Sn–S"}, {"frequency_cm-1": 352, "symmetry": "A′ (⊥ b)", "relative_intensity": 38, "raman_active": true, "kinetic_energy": "S 61%, Li 30%", "motion": "stretches Sn–S"}, {"frequency_cm-1": 354, "symmetry": "A″ (∥ b)", "relative_intensity": 6, "raman_active": true, "kinetic_energy": "Li 50%, S 45%"}, {"frequency_cm-1": 354, "symmetry": "A′ (⊥ b)", "relative_intensity": 50, "raman_active": true, "kinetic_energy": "S 60%, Li 32%", "motion": "stretches Sn–S"}, {"frequency_cm-1": 358, "symmetry": "A″ (∥ b)", "relative_intensity": 65, "raman_active": true, "kinetic_energy": "Li 80%, S 19%"}, {"frequency_cm-1": 359, "symmetry": "A′ (⊥ b)", "relative_intensity": 0, "raman_active": true, "kinetic_energy": "Li 58%, S 38%"}, {"frequency_cm-1": 367, "symmetry": "A″ (∥ b)", "relative_intensity": 8, "raman_active": true, "kinetic_energy": "S 51%, Li 37%", "motion": "stretches Sn–S"}, {"frequency_cm-1": 368, "symmetry": "A′ (⊥ b)", "relative_intensity": 2, "raman_active": true, "kinetic_energy": "Li 79%, S 21%"}, {"frequency_cm-1": 369, "symmetry": "A″ (∥ b)", "relative_intensity": 40, "raman_active": true, "kinetic_energy": "Li 76%, S 23%"}, {"frequency_cm-1": 374, "symmetry": "A′ (⊥ b)", "relative_intensity": 58, "raman_active": true, "kinetic_energy": "Li 83%, S 16%"}, {"frequency_cm-1": 390, "symmetry": "A″ (∥ b)", "relative_intensity": 0, "raman_active": true, "kinetic_energy": "Li 69%, S 30%"}]}, "structure": {"cell": {"a": 6.393, "b": 6.734, "c": 10.211, "beta": 128.72}, "sites": [["Li", "2a", 0, 0.1633, 0], ["Li", "2a", 0.253, 0.3346, 0.7535], ["Zn", "2a", 0.7475, 0.3263, 0.2506], ["Sn", "2a", 0.4989, 0.1724, 0.5024], ["S", "2a", 0.116, 0.1799, 0.4964], ["S", "2a", 0.3832, 0.3271, 0.2529], ["S", "2a", 0.6262, 0.1657, 0.0087], ["S", "2a", 0.866, 0.3446, 0.7487]], "relaxed_in": "r²SCAN", "starting_structure": "a calculated one from the Materials Project"}, "ground_state": {"method": "r²SCAN", "program": "dft", "energy_above_hull_meV_per_atom": 0, "magnetic_order": "none"}, "notes_on_the_results": {"notes": ["The Born charges, as means over directions and each element's atoms, are 1.03 for Li, 2.01 for Zn, 3.01 for Sn and −1.77 for S. A line's dipole needn't follow from the mean Born charges, since their principal values run from −2.34 to −1.35 for S."]}, "run_times": {"this_property": ["r²SCAN DFPT Γ-point phonons, permittivity and Born charges with their ground state (16 atoms, 48 k-points, further k-points of its own for the field's response): 5 s on one H100 GPU."]}}